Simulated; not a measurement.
{"formula": "Ca2Ir3PtSi4", "space_group": "P-4m2", "property": "relaxed structure and formation energy", "method": {"name": "r²SCAN", "program": "our DFT code", "known_error": "On alloys and other crystals with few anions or none in our tests, it missed measured formation enthalpies by 0.05 eV per atom and volumes by 1.5% on average. Its competing phases and elements may have used any of our builds. Put on one zero, their energies agreed within 0.13 meV per atom in nine of ten, but about one magnetic run in fifty ended in another state."}, "notes": ["A learned potential took the relaxation's first steps, and DFT finished it. No distortion of lower symmetry was looked for, except any that an order of spins or orbitals brings, so the crystal may be unstable against one.", "The values with spin–orbit coupling rest on a further run, with no atom moved. All the others leave it out. In our tests on six compounds, our DFT code and VASP differed by 0.01 eV per atom on average in the coupling's effect on the formation energy.", "The hull is built from a list of measured and predicted phases of these elements, in the same method. Most of those were relaxed by a learned potential and then loosely by DFT, which in a few left the potential's cell as it was.", "In our tests the cohesive energies of 22 transition metals missed by 0.4 eV per atom on average, and a compound carries its elements' errors in proportion.", "The states at the Fermi level are averaged over about 0.1 eV.", "A label such as Ir1 counts that element's sites, in the structure's order.", "The formation energy is relative to fcc Ca, fcc Ir, fcc Pt and diamond Si.", "Our list of phases has no other structure of this formula, so none was compared."], "values": {"formation_energy_eV_per_atom": -0.958, "energy_above_hull_meV_per_atom": 69, "cohesive_energy_eV_per_atom": 5.95, "band_gap_eV": 0.0, "states_at_fermi_level_per_eV_per_atom": 0.56, "unenhanced_sommerfeld_coefficient_mJ_per_K2_per_mol_of_atoms": 1.31, "density_g_per_cm3": 9.52, "volume_Å3_per_atom": 16.82, "magnetic_order": "none", "formation_energy_with_spin_orbit_eV_per_atom": -0.947, "band_gap_with_spin_orbit_eV": 0.0, "states_at_fermi_level_with_spin_orbit_per_eV_per_atom": 0.48, "dimensions_of_bonding": 3, "is_polar": false, "nearest_neighbours_Å": {"Ir–Si": 2.4, "Pt–Si": 2.45, "Ca–Ir": 3.12}, "neighbours": {"Ca": "6 Ir (4 at 3.12 and 2 at 3.28 Å), 8 Si (4 at 3.13 and 4 at 3.21 Å) and 2 Pt at 3.28 Å", "Ir1": "4 Si at 2.45 Å, 4 Pt at 2.89 Å and 4 Ca at 3.28 Å", "Ir2": "5 Si (1 at 2.40 and 4 at 2.42 Å) and 4 Ca at 3.12 Å", "Pt": "4 Si at 2.45 Å, 4 Ir at 2.89 Å and 4 Ca at 3.28 Å", "Si1 and Si2": "4 Ir at 2.42 Å, 4 Si at 2.89 Å and 4 Ca at 3.21 Å", "Si3": "3 Ir (1 at 2.40 and 2 at 2.45 Å), 2 Pt at 2.45 Å and 4 Ca at 3.13 Å"}, "shortest_distances_of_other_pairs_Å": {"Ir–Ir": 3.87}, "lowest_mixture_of_other_formulas": [{"formula": "CaIr2Si2", "space_group": "I4/mmm", "share_of_atoms": 0.5, "formation_energy_eV_per_atom": -1.022, "structure_is_by_analogy": true}, {"formula": "CaIrPtSi2", "space_group": "P4/nmm", "share_of_atoms": 0.5, "formation_energy_eV_per_atom": -1.032, "structure_is_by_analogy": true}], "energy_above_that_mixture_meV_per_atom": 69}, "structure": {"cell": {"a": 4.081, "c": 10.094}, "sites": [["Ca", "2g", 0, 0.5, 0.2543], ["Ir", "1a", 0, 0, 0], ["Ir", "2g", 0, 0.5, 0.6281], ["Pt", "1b", 0.5, 0.5, 0], ["Si", "1c", 0.5, 0.5, 0.5], ["Si", "1d", 0, 0, 0.5], ["Si", "2g", 0, 0.5, 0.8662]], "relaxed_in": "r²SCAN", "before_relaxation": {"source": "a calculated one from the Alexandria database", "space_group": "P-4m2", "cell": {"a": 4.113, "c": 10.144}, "sites": [["Ca", "2g", 0, 0.5, 0.2546], ["Ir", "1a", 0, 0, 0], ["Ir", "2g", 0, 0.5, 0.627], ["Pt", "1b", 0.5, 0.5, 0], ["Si", "1c", 0.5, 0.5, 0.5], ["Si", "1d", 0, 0, 0.5], ["Si", "2g", 0, 0.5, 0.8657]]}}, "notes_on_the_results": {"notes": ["No lower state came from starting with parallel or opposed spins."]}, "run_times": {"relaxation_and_ground_state": ["The learned potential PET-MAD, first guess at the structure, which DFT may not use (10 atoms): 19 s on 4 vCPUs (AMD EPYC).", "Our DFT code, r²SCAN single point, 11 runs: from 9 s (10 atoms, 196 k-points, light settings) to 44 s (20 atoms, 98 k-points, spin-polarised, light settings) on 4 vCPUs (AMD EPYC), summing to 3.8 min.", "Our DFT code, r²SCAN single point (20 atoms, 108 k-points, spin-polarised, light settings): 29 s on 16 vCPUs (AMD EPYC).", "Our DFT code, r²SCAN relaxation (10 atoms, 256 k-points, 6 steps): 12 s on 16 vCPUs (AMD EPYC).", "Our DFT code, r²SCAN single point with band energies (10 atoms, 256 k-points, bands at 148 k-points): 11 s on 16 vCPUs (AMD EPYC).", "Our DFT code, r²SCAN single point with density of states (10 atoms, 147 k-points, 1,176-point k-mesh for the density of states): 20 s on 4 vCPUs (AMD EPYC).", "Our DFT code, r²SCAN+SOC single point with density of states (10 atoms, 147 k-points, 1,176-point k-mesh for the density of states): 32 s on 16 vCPUs (AMD EPYC).", "Together these used 40 vCPU-minutes."]}}